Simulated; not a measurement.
{"formula": "MgZr3N4", "space_group": "I4/mmm", "property": "surface energy and work function", "of": {"face": "(1 0 1)", "terminations": ["ZrN, with MgN at 1.01 Å beneath it as cut", "ZrN, with ZrN at 1.02 Å and MgN at 2.03 Å beneath it as cut"]}, "method": {"name": "r²SCAN on a slab", "program": "dft", "known_error": "In our r²SCAN tests, work functions were 0.2 eV too low on average and up to 0.7 (37 faces of 16 crystals), and five elements' mean surface energies within 21% of measurement; compounds' are untested."}, "notes": ["The surface stress is rough: in our test on one face of a metal, it went from 0.8 to 1.9 N/m with the mesh and the thickness.", "The cut breaks 26.1 Zr–Zr (3.20 to 3.21 Å), 21.7 Zr–N (2.26 to 2.31 Å) and 4.3 Mg–N (2.26 Å) bonds per nm², for the two new faces together.", "The slab's two sides differ, so its energy and stress are their means, and any pair of numbers is in the order of the terminations.", "The slab is bare and stoichiometric. A learned potential (PET-OMat) chose its cut and starting positions, from which r²SCAN relaxed it, with its middle held. A reconstruction may have been missed, and no other thickness was tried."], "caution": "The crystal's structure or ground state is in some doubt; see the notes after the results.", "values": {"mean_surface_energy_J_per_m2": 2.29, "work_function_eV": [2.17, 2.23], "mean_tensile_surface_stress_averaged_over_directions_N_per_m": 2.0, "outer_atoms_move_out_from_slab_middle_A": [{"Zr": -0.14, "N": -0.01}, {"Zr": -0.13, "N": -0.02}]}, "structure": {"cell": {"a": 4.53, "c": 9.102}, "sites": [["Mg", "2a", 0, 0, 0], ["Zr", "2b", 0, 0, 0.5], ["Zr", "4d", 0, 0.5, 0.25], ["N", "4c", 0, 0.5, 0], ["N", "4e", 0, 0, 0.2465]], "relaxed_in": "r²SCAN", "starting_structure": "a calculated one from the Alexandria database", "slab": {"atoms": 24, "thickness_A": 12.2, "surface_cell": {"a": 4.53, "b": 5.57, "gamma": 114.0}}}, "ground_state": {"method": "r²SCAN", "program": "dft", "energy_above_hull_meV_per_atom": 14, "magnetic_order": "none"}, "notes_on_the_results": {"notes": ["Another cut of this face gives 2.15 J/m², as the mean of its two sides.", "Another cut of this face gives 2.21 J/m².", "The remaining notes are on the crystal's structure and ground state.", "The crystal lies 14 meV per atom above another structure of this formula, one from our own calculations in space group Pm-3m."]}, "run_times": {"this_property": ["The learned potential PET-OMat, first guess at the structure, which DFT may not use (8 atoms): 14 s on 4 vCPUs (AMD EPYC).", "The learned potential PET-OMat, screening and relaxations of candidate slabs, 3 runs (at most 112 atoms): from 24 s (1 face) to 2.5 min (12 faces) on 16 vCPUs (AMD EPYC), summing to 3.7 min.", "r²SCAN relaxation in a fixed cell (24 atoms, 64 k-points, cell with vacuum, 6 steps): 45 s on 4 vCPUs (Intel Xeon 6975P-C).", "r²SCAN relaxation in a fixed cell, 4 runs (cell with vacuum): from 28 s (40 atoms, 32 k-points, 6 steps) to 57 s (48 atoms, 32 k-points, 7 steps) on 16 vCPUs (AMD EPYC), summing to 2.4 min.", "r²SCAN single point, 7 runs: from 16 s (40 atoms, 72 k-points, cell with vacuum) to 51 s (48 atoms, 72 k-points, cell with vacuum) on 16 vCPUs (AMD EPYC), summing to 3.2 min.", "r²SCAN single point, 2 runs (8 atoms): 45 s (2,304 k-points) and 64 s (2,160 k-points) on 4 vCPUs.", "Together these used 2.7 vCPU-hours.", "These runs were for 5 cuts of its faces together."]}}